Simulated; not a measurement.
{"formula": "CrAgAl2", "space_group": "P4/mmm", "property": "magnetocrystalline anisotropy and orbital moments", "method": {"name": "r²SCAN with spin–orbit coupling, in the projected form, by second variation, summed by tetrahedra", "program": "dft", "known_error": "On 20 ferromagnetic metals in our tests, given their measured structures and orders, it had the measured easy direction for 16 and the anisotropy constant within a factor of two for 10, but another order can reverse its sign. r²SCAN has no unique form for spins that can tilt. On 60 random magnets with small cells, in the DFT code but with smearing, older PAW data and coarser k-meshes, the spin–orbit part in its multicollinear form, which we trust less, differed from the projected form's by a median of 21%, and had the other sign for 6. In the projected form, second variation came within 10% of self-consistent runs for 56 of the 58 of those that had both."}, "notes": ["The anisotropy is for 0 K, and includes the dipolar energy. We haven't tested the orbital moments against measurements.", "The remaining notes are on the crystal's structure and ground state.", "r²SCAN puts the magnetic metals Cr, Fe and Co too low in energy beside many of their compounds, so one that has been made can seem unstable, most of all where that element is among its competing phases.", "r²SCAN can give a metal moments that are too large, or that the real one lacks, and can choose the wrong order."], "values": {"anisotropy_constant_MJ_per_m3": 0.25, "anisotropy_energy_meV_per_magnetic_atom": 0.092, "easy_axis": "c", "direction_is_clear_of_the_k_point_error": true, "orbital_moments_μB": {"spins along c": {"Cr": -0.004}, "spins along a": {"Cr": -0.006}}}, "structure": {"cell": {"a": 2.929, "c": 7.034}, "sites": [["Cr", "1a", 0, 0, 0], ["Ag", "1b", 0, 0, 0.5], ["Al", "2h", 0.5, 0.5, 0.2256]], "relaxed_in": "r²SCAN", "starting_structure": "a calculated one from the Alexandria database"}, "ground_state": {"method": "r²SCAN", "program": "dft", "energy_above_hull_meV_per_atom": 84, "magnetic_order": "antiferromagnetic"}, "notes_on_the_results": {"notes": ["In the calculated order, spins are parallel out to 6.55 Å, and opposed in all of the Cr–Cr pairs at 7.03 Å and in all at 7.62 Å. The real crystal's pattern can be another.", "Spin–orbit coupling is added to the collinear state by second variation. In r²SCAN the spin moments within atomic spheres are Cr ±2.47, Al ±0.04 μB.", "The easy axis is c. Spins at right angles to it, along a, cost 0.092 meV per magnetic atom more, so K = 0.246 MJ/m³, to within about 0.003 from the k-points and how they are summed.", "In meV per magnetic atom, the energy along a less that along c is made of +0.191 from spin–orbit coupling in second variation with smearing, +0.000 from removing the smearing and −0.099 from the dipolar fields between the atoms (without a sample's shape). Half the change in each element's spin–orbit energy is Cr +0.205, Ag −0.015, Al +0.003. That splits what two elements cause together equally between them, and would add up to the first part if second order were exact.", "Orbital moments are means over a site's atoms, projected on orthogonalised (Löwdin) atomic orbitals, in second variation, and positive where parallel to the atom's spin.", "The dipolar part is summed over the spin density of the run without spin–orbit coupling. It leaves out each atom's field on itself, taking an atom to be all the points that lie nearest to it. With touching spheres as the atoms, it would be −0.097 meV per magnetic atom, in place of −0.099.", "In its projected form, r²SCAN sees the spin density only along the direction that is being tested, so a tilt of the spins away from that direction has no exchange field.", "The finest k-mesh has 4,056 points. The directions' energies are summed on it by tetrahedra, which have no smearing but converge more slowly with the k-mesh. The density, the spin and orbital moments and the elements' shares have a Gaussian smearing of 0.1 eV. The PAW data and the cutoff, of 528 eV, are the defaults of the DFT code."]}, "run_times": {"this_property": ["r²SCAN single point (8 atoms, 507 k-points, spin-polarised): 26 s on 4 vCPUs (Intel Xeon).", "NumPy and SciPy, dipolar sum over the spin density: 5 s on 4 vCPUs (Intel Xeon).", "r²SCAN single point with force-theorem magnetic anisotropy, continued from the converged state (8 atoms, 507 k-points, 4,056-point k-mesh for the non-self-consistent bands, spin-polarised): 4.8 min on 4 vCPUs (Intel Xeon).", "Together these used 21 vCPU-minutes."]}}